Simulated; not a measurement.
{"formula": "PrCdSbO", "space_group": "P4/nmm", "property": "effective masses", "method": {"name": "r²SCAN without spin–orbit coupling or phonons, as the bare bands' conductivity masses, averaged over each edge's carriers at 300 K", "program": "Our DFT code and BoltzTraP2 26.3.1", "known_error": "We have no test with 4f electrons in the core, and in our tests against HSE06 with spin–orbit coupling, r²SCAN's mean masses were 8% off for the electrons of 12 semiconductors and 13% off for the holes of nine, which were mostly too light."}, "notes": ["A carrier's mass is the harmonic mean over directions.", "The distance to the next band is the least at one k-point, among the states within 0.1 eV of the edge.", "Spin–orbit coupling on its heavy atoms can change the masses markedly.", "Real 4f levels, which are left out, can lie within the gap, and then take the place of a band edge.", "The remaining notes are on the crystal's structure and ground state.", "Pr is calculated as trivalent, with its 4f electrons held in the core, so their moment and levels are left out. Its PAW file is pslibrary's, regenerated with an added f projector that was set by agreement with VASP.", "Pr's filled 4f level can really lie above the anions' bands, and narrow the gap greatly.", "With spin–orbit coupling a gap in r²SCAN is usually too narrow, so it needn't be nearer the real one than the gap without.", "The ground state's values with spin–orbit coupling are our DFT code's without it, plus the changes that VASP finds in r²SCAN, since our DFT code can't add it with our PAW files that hold 4f electrons in the core."], "caution": "The crystal's structure or ground state is in some doubt; see the notes after the results.", "structure": {"origin_choice": 2, "cell": {"a": 4.316, "c": 9.813}, "sites": [["Pr", "2c", 0.25, 0.25, 0.3892], ["Cd", "2a", 0.75, 0.25, 0], ["Sb", "2c", 0.25, 0.25, 0.8014], ["O", "2b", 0.75, 0.25, 0.5]], "relaxed_in": "r²SCAN", "starting_structure": "a calculated one from the Alexandria database"}, "values": {"electron_mass_mₑ": 1.2, "electron_masses_by_direction_mₑ": {"in the ab plane": 1.1, "along c": 1.4}, "electron_density_of_states_mass_mₑ": 2.5, "effective_density_of_conduction_states_at_300_K_per_cm3": 1e+20, "conduction_bottom_at": "M", "distance_to_the_next_conduction_band_eV": 0.0, "hole_mass_mₑ": 0.38, "hole_masses_by_direction_mₑ": {"in the ab plane": 0.27, "along c": 2.0}, "hole_density_of_states_mass_mₑ": 2.5, "effective_density_of_valence_states_at_300_K_per_cm3": 9.7e+19, "valence_top_at": "Γ", "distance_to_the_next_valence_band_eV": 0.0}, "ground_state": {"method": "r²SCAN", "program": "our DFT code", "energy_above_hull_meV_per_atom": 0, "magnetic_order_without_4f_moments": "none"}, "notes_on_the_results": {"notes": ["Two bands meet at the conduction bottom, to within 5 meV.", "Two bands meet at the valence top, to within 5 meV.", "The remaining notes are on the crystal's structure and ground state.", "The ground state's band edges weren't searched for again with spin–orbit coupling, so its gap with that may be too wide.", "Without spin–orbit coupling, a narrow gap in r²SCAN of a compound of Sb, Te, Hg or Tl can be too wide as well as too narrow."]}, "run_times": {"this_property": ["Our DFT code, r²SCAN single point with band energies, 2 runs (8 atoms, 128 k-points): 10 s (bands at 1 k-point) and 14 s (bands at 40 k-points) on 4 vCPUs (Intel Xeon).", "Our DFT code, r²SCAN single point with band energies, 5 runs (8 atoms, 128 k-points): from 8 s (bands at 249 k-points) to 16 s (bands at 320 k-points) on 16 vCPUs (Intel Xeon), summing to 58 s.", "BoltzTraP2, band interpolation and Boltzmann transport (8 atoms, 6 bands, 678 irreducible k-points): 21 s on 4 vCPUs (AMD EPYC).", "Together these used 18 vCPU-minutes."]}}